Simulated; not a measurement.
{"formula": "La2Y3Mg", "space_group": "P-1", "property": "relaxed structure and formation energy", "method": {"name": "r²SCAN", "program": "dft", "known_error": "On alloys and other crystals with few anions or none in our tests, it missed measured formation enthalpies by 0.05 eV per atom and volumes by 1.5% on average. Its competing phases and elements may have used any of our builds. Put on one zero, their energies agreed within 0.13 meV per atom in nine of ten, but about one magnetic run in fifty ended in another state."}, "notes": ["The hull is built from a list of measured and predicted phases of these elements, in the same method. Most of those were relaxed by a learned potential and then loosely by DFT, which in a few left the potential's cell as it was.", "In our tests the cohesive energies of 22 transition metals missed by 0.4 eV per atom on average, and a compound carries its elements' errors in proportion.", "The states at the Fermi level are averaged over about 0.1 eV.", "A label such as La1 counts that element's sites, in the structure's order.", "The formation energy is relative to double hcp La, hcp Y (ferromagnetic in r²SCAN, unlike the real metal; the moments lower that metal by about 40 meV per Y atom) and hcp Mg.", "Our list of phases has no other structure of this formula, so none was compared."], "structure": {"cell": {"a": 6.81, "b": 6.868, "c": 8.777, "alpha": 82.82, "beta": 79.78, "gamma": 79.88}, "sites": [["La", "2i", 0.1273, 0.0079, 0.1606], ["La", "2i", 0.2813, 0.6463, 0.4536], ["Y", "2i", 0.0351, 0.5123, 0.1846], ["Y", "2i", 0.2507, 0.1382, 0.5316], ["Y", "2i", 0.4254, 0.7029, 0.8395], ["Mg", "2i", 0.3882, 0.2117, 0.8557]], "relaxed_in": "r²SCAN", "before_relaxation": {"source": "a calculated one from the Alexandria database", "space_group": "P-1", "cell": {"a": 6.801, "b": 6.897, "c": 8.745, "alpha": 82.48, "beta": 78.97, "gamma": 79.15}, "sites": [["La", "2i", 0.1139, 0.0335, 0.1667], ["La", "2i", 0.2721, 0.654, 0.4615], ["Y", "2i", 0.0352, 0.5406, 0.1783], ["Y", "2i", 0.2626, 0.1462, 0.5316], ["Y", "2i", 0.4222, 0.6975, 0.8398], ["Mg", "2i", 0.4072, 0.2037, 0.856]]}}, "values": {"formation_energy_eV_per_atom": 0.012, "energy_above_hull_meV_per_atom": 58, "cohesive_energy_eV_per_atom": 3.64, "band_gap_eV": 0.0, "states_at_fermi_level_per_eV_per_atom": 1.13, "unenhanced_sommerfeld_coefficient_mJ_per_K2_per_mol_of_atoms": 2.67, "density_g_per_cm3": 4.77, "volume_Å3_per_atom": 32.99, "magnetic_order": "none", "dimensions_of_bonding": 3, "is_polar": false, "nearest_neighbours_Å": {"Y–Mg": 3.21, "La–Mg": 3.24}, "neighbours": {"La1": "2 Mg at 3.24 and 3.36 Å, 7 Y at 3.44 to 3.93 Å and 2 La at 3.51 and 3.58 Å", "La2": "1 Mg at 3.37 Å, 8 Y at 3.42 to 3.79 Å and 2 La at 3.45 and 3.51 Å", "Y1": "2 Mg at 3.21 and 3.96 Å, 6 Y at 3.39 to 4.04 Å and 4 La at 3.42 to 3.67 Å", "Y2": "1 Mg at 3.27 Å, 6 La at 3.49 to 3.77 Å and 5 Y at 3.57 to 4.04 Å", "Y3": "3 Mg (1 at 3.31, 1 at 3.41 and 1 at 3.48 Å), 6 Y at 3.69 to 3.94 Å and 5 La at 3.77 to 3.93 Å", "Mg": "6 Y (5 at 3.21 to 3.48 and 1 at 3.96 Å), 3 La (1 at 3.24, 1 at 3.36 and 1 at 3.37 Å) and 1 Mg at 3.89 Å"}, "lowest_mixture_of_other_formulas": [{"formula": "Y", "share_of_atoms": 0.5}, {"formula": "La4Mg", "space_group": "I4/mmm", "share_of_atoms": 0.278, "formation_energy_eV_per_atom": -0.065, "structure_is_from": "the Materials Project"}, {"formula": "LaMg", "space_group": "Pm-3m", "share_of_atoms": 0.222, "formation_energy_eV_per_atom": -0.125, "structure_is_from": "the Materials Project"}], "energy_above_that_mixture_meV_per_atom": 58}, "notes_on_the_results": {"notes": ["DFT reaches this structure both by itself and after a learned potential has taken the relaxation's first steps. No distortion of lower symmetry was looked for, except any that an order of spins or orbitals brings, so the crystal may be unstable against one.", "No lower state came from starting with parallel or opposed spins."]}, "run_times": {"relaxation_and_ground_state": ["The learned potential PET-MAD, first guess at the structure, which DFT may not use (12 atoms): 14 s on 4 vCPUs (AMD EPYC).", "r²SCAN single point, 23 runs: from 8 s (12 atoms, 96 k-points, light settings) to 2.2 min (24 atoms, 48 k-points, spin-polarised, light settings) on 16 vCPUs (AMD EPYC), summing to 15 min.", "r²SCAN relaxation, 2 runs (12 atoms): 18 s (45 k-points, 6 steps) and 41 s (108 k-points, 8 steps) on 16 vCPUs (AMD EPYC).", "r²SCAN single point with band energies (12 atoms, 120 k-points, bands at 314 k-points): 38 s on 16 vCPUs (AMD EPYC).", "Together these used 4.3 vCPU-hours."]}}